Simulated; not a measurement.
{"formula": "C5H4CaN2O5", "space_group": "P2_1/c", "property": "spin–orbit splittings at the band edges", "method": {"name": "r²SCAN with spin–orbit coupling", "program": "dft", "known_error": "In our tests on 11 semiconductors with no atom heavier than tellurium, r²SCAN's split-off energies were typically 5% under the measured ones (in Carrier and Wei, arXiv:cond-mat/0403409), while its gaps are usually too narrow, and its spin splittings have had only one test against measurement (Sakano et al., arXiv:1205.3005)."}, "notes": ["The bands, and so the gap, were made self-consistent with spin–orbit coupling, with no atom moved.", "The crystal has an inversion, which with time reversal keeps every level twofold, so no band's spins are split.", "Coordinates of k are in the reciprocal axes of the conventional cell.", "The remaining notes are on the crystal's structure and ground state.", "The gap in r²SCAN+rVV10 is typically 20 to 30% too narrow, by our tests."], "structure": {"cell": {"a": 6.302, "b": 9.731, "c": 11.205, "beta": 109.73}, "sites": [["Ca", "4e", 0.0862, 0.054, 0.1728], ["C", "4e", 0.0967, 0.231, 0.9083], ["C", "4e", 0.1952, 0.1385, 0.4712], ["C", "4e", 0.2371, 0.5812, 0.9705], ["C", "4e", 0.323, 0.1, 0.5943], ["C", "4e", 0.4467, 0.1727, 0.7128], ["O", "4e", 0.0321, 0.2279, 0.7893], ["O", "4e", 0.0729, 0.1306, 0.975], ["O", "4e", 0.3113, 0.6028, 0.4244], ["O", "4e", 0.4182, 0.1979, 0.2151], ["O", "4e", 0.422, 0.6034, 0.6979], ["N", "4e", 0.147, 0.0238, 0.396], ["N", "4e", 0.3447, 0.5397, 0.0892], ["H", "4e", 0.2283, 0.6872, 0.9409], ["H", "4e", 0.381, 0.6011, 0.5163], ["H", "4e", 0.4282, 0.6217, 0.3878], ["H", "4e", 0.4291, 0.6038, 0.1649]], "relaxed_in": "r²SCAN+rVV10", "starting_structure": "a measured one from the Crystallography Open Database"}, "values": {"r²SCAN_gap_without_the_coupling_eV": 2.97, "r²SCAN_gap_with_the_coupling_eV": 2.96, "valence_top_at": "Γ", "conduction_bottom_at": "near k = (0.17, 0, 0.04)", "valence_spin_splitting_meV": 0, "valence_spin_splitting_coefficient_α_eV_Å": 0, "conduction_spin_splitting_meV": 0, "conduction_spin_splitting_coefficient_α_eV_Å": 0}, "ground_state": {"method": "r²SCAN+rVV10", "program": "dft", "energy_above_hull_meV_per_atom": 121, "magnetic_order": "none"}, "notes_on_the_results": {"notes": ["Without the coupling, neither edge is a threefold level that lies clear of the other bands, so no split-off energy is given."]}, "run_times": {"this_property": ["r²SCAN single point, 2 runs (68 atoms): 16 s (16 k-points) and 21 s (60 k-points) on 16 vCPUs (AMD EPYC).", "r²SCAN single point with band energies, 3 runs (68 atoms, 16 k-points): from 15 s (bands at 10 k-points) to 31 s (bands at 57 k-points) on 16 vCPUs (AMD EPYC), summing to 62 s.", "r²SCAN+SOC single point with band energies (68 atoms, 16 k-points, with a search for the band edges over many further k-points): 37 s on 16 vCPUs (AMD EPYC).", "Together these used 36 vCPU-minutes."]}}